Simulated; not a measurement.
{"formula": "MgSn(PO4)2", "space_group": "C2/m", "property": "refractive index and optical absorption", "method": {"name": "r²SCAN by independent particles, moved to HSE06's gap, without excitons, local fields, phonons or spin–orbit coupling", "program": "dft", "known_error": "In our tests on 54 crystals with direct gaps over 1.2 eV, it missed the refractive index measured below the gap by 3% on average, while Abbe numbers were about a quarter too high, and absorption near the edge was often only half the measured."}, "notes": ["The remaining notes are on the crystal's structure and ground state.", "The gap in r²SCAN is typically 20 to 30% too narrow, by our tests."], "values": {"refractive_index_at_long_wavelengths": 1.68, "electronic_permittivity": 2.81, "refractive_index_at_589_nm": 1.69, "refractive_index_at_589_nm_by_polarisation": {"along b": 1.67, "at 27° from a": 1.68, "at 29° from c": 1.72}, "birefringence_at_long_wavelengths": 0.042, "birefringence_at_589_nm": 0.043, "abbe_number": 66, "onset_of_direct_absorption_at_1_per_μm_eV": 5.9, "onset_above_band_gap_eV": 0.95, "onset_of_direct_absorption_at_10_per_μm_eV": 6.58, "direct_absorption_at_589_nm_per_μm": 0, "efficiency_of_an_ideal_solar_cell_0.5_μm_thick_by_direct_absorption_percent": 0.0}, "structure": {"cell": {"a": 7.917, "b": 5.265, "c": 6.558, "beta": 91.28}, "sites": [["Mg", "2a", 0, 0, 0], ["Sn", "2c", 0, 0, 0.5], ["P", "4i", 0.3488, 0, 0.2544], ["O", "4i", 0.2432, 0, 0.0644], ["O", "4i", 0.2499, 0, 0.4537], ["O", "8j", 0.0347, 0.2584, 0.7385]], "relaxed_in": "r²SCAN", "starting_structure": "a calculated one, made by putting other elements into a structure from the Materials Project or the Crystallography Open Database and relaxing it with the learned potential PET-OMat"}, "ground_state": {"method": "r²SCAN", "program": "dft", "energy_above_hull_meV_per_atom": 11, "magnetic_order": "none"}, "notes_on_the_results": {"notes": ["Every transition is moved up by 1.17 eV, which makes the least direct gap 5.01 eV, as in HSE06. The band gap in HSE06 is 4.94 eV, and without phonons nothing is absorbed between the two.", "The transition across r²SCAN's least direct gap, at Γ, is weak: its Kane energy 2|p|²/m is 0.15 eV, as a mean over polarisations. The first transition at that point whose mean Kane energy is 1 eV or more lies 1.71 eV higher.", "Direct absorption that is under 1 per μm, but can still matter in a thick piece, begins at the least direct gap of 5.01 eV.", "Some polarisation reaches 1 per μm at 5.71 eV, and at 6.27 eV all of them do, a spread of 0.56 eV. The first polarisation lies along b and the last at 27° from c, 90° apart. In between, the strongest absorption falls back to 1.8 per μm, at 6.18 eV.", "Up to 12 eV, the mean ε₂, smoothed, has peaks of 1.2 at 7.1 eV and 1.1 at 8.0 eV.", "The onsets share the error of HSE06's gap. In our tests on crystals other than halides to which it gave 4 to 6 eV, HSE06 missed 14 measured band gaps by 0.4 eV on average, nearly always too narrow, and 28 edges of absorption by as much, either way."]}, "run_times": {"this_property": ["HSE06 single point with band energies (12 atoms, 48 k-points, bands at 2 k-points): 13 s on 16 vCPUs (AMD EPYC).", "r²SCAN single point with independent-particle optics, 2 runs (12 atoms, 147 k-points): 13 s (1 k-point for the optics, 20 empty bands) and 2.5 min (33 empty bands) on 4 vCPUs (AMD EPYC).", "Together these used 14 vCPU-minutes."]}}